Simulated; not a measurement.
{"formula": "K2CuNbSe4", "space_group": "Fddd", "property": "electronic permittivity and Born charges", "method": {"name": "HSE06 perturbation theory, with the ions held, on the structure from r²SCAN+rVV10", "program": "dft", "known_error": "In our tests of HSE06 on 19 crystals without moments, the electronic permittivity was typically 2% from the measured one, and at worst 35% too low."}, "notes": ["The indices and the reflectance, at normal incidence, hold well below the gap and above the vibrations, and the polarisability is by Clausius and Mossotti's relation. A single permittivity is a mean over directions, and the single index and the reflectance follow from the mean electronic permittivity. The principal indices are listed lowest first, and the birefringence is their spread.", "Tensors have x along a and y in the plane of a and b, and a Born tensor is that of the atom at its site's listed position, with a row for each direction of the field.", "The structure's stability wasn't tested in HSE06.", "The remaining notes are on the crystal's structure and ground state.", "r²SCAN+rVV10 puts Cu's and Ag's filled d levels too high, so such a compound's gap is typically 0.6 to 1.1 eV too narrow, and can close."], "values": {"electronic_permittivity": 4.83, "refractive_index": 2.2, "principal_refractive_indices": [2.048, 2.132, 2.398], "birefringence": 0.35, "reflectance_below_the_gap": 0.14, "electronic_polarisability_Å3_per_formula_unit": 30.4, "electronic_permittivity_tensor": [[5.75, 0, 0], [0, 4.55, 0], [0, 0, 4.2]], "born_charges_e": [{"site": "K", "mean": 1.29, "tensor": [[1.21, -0.03, 0], [0.01, 1.39, 0], [0, 0, 1.27]]}, {"site": "Cu", "mean": 0.24, "tensor": [[0, 0, 0], [0, 0.35, 0], [0, 0, 0.35]]}, {"site": "Nb", "mean": 2.33, "tensor": [[3.99, 0, 0], [0, 1.82, 0], [0, 0, 1.19]]}, {"site": "Se", "mean": -1.29, "tensor": [[-1.6, 1.01, -0.84], [0.49, -1.24, 0.8], [-0.29, 0.62, -1.02]]}]}, "structure": {"origin_choice": 2, "cell": {"a": 5.709, "b": 13.387, "c": 23.793}, "sites": [["K", "16g", 0.125, 0.125, 0.4451], ["Cu", "8a", 0.125, 0.125, 0.125], ["Nb", "8b", 0.125, 0.125, 0.625], ["Se", "32h", 0.1213, 0.2707, 0.9327]], "relaxed_in": "r²SCAN+rVV10", "starting_structure": "a calculated one from the Materials Project"}, "ground_state": {"method": "r²SCAN+rVV10", "program": "dft", "energy_above_hull_meV_per_atom": 0, "magnetic_order": "none"}, "run_times": {"this_property": ["HSE06 single point (16 atoms, 12 k-points): 43 s on 16 vCPUs (Intel Xeon).", "HSE06 DFPT permittivity and Born charges with their ground state (16 atoms, 12 k-points, further k-points of its own for the field's response): 93 s on 32 vCPUs (AMD EPYC).", "Together these used 61 vCPU-minutes."]}}